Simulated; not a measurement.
{"formula": "Ta2O5", "space_group": "Pbam", "property": "spin–orbit splittings at the band edges", "method": {"name": "r²SCAN with spin–orbit coupling", "program": "dft", "known_error": "In our tests on 11 semiconductors with no atom heavier than tellurium, r²SCAN's split-off energies were typically 5% under the measured ones (in Carrier and Wei, arXiv:cond-mat/0403409), while its gaps are usually too narrow, and its spin splittings have had only one test against measurement (Sakano et al., arXiv:1205.3005)."}, "notes": ["The bands, and so the gap, were made self-consistent with spin–orbit coupling, with no atom moved.", "The crystal has an inversion, which with time reversal keeps every level twofold, so no band's spins are split.", "Coordinates of k are in the reciprocal axes of the conventional cell.", "The remaining notes are on the crystal's structure and ground state.", "In a wide-gap oxide of Ti, V, Nb, Ta, Mo or W, the gap in r²SCAN is typically 0 to 15% below the measured edge of absorption, by our tests."], "caution": "The crystal's structure or ground state is in some doubt; see the notes after the results.", "values": {"r²SCAN_gap_without_the_coupling_eV": 3.56, "r²SCAN_gap_with_the_coupling_eV": 3.52, "valence_top_at": "zone-boundary point k = (0, 0, 0.5)", "conduction_bottom_at": "zone-boundary point k = (0, 0, 0.5)", "valence_spin_splitting_meV": 0, "valence_spin_splitting_coefficient_α_eV_Å": 0, "conduction_spin_splitting_meV": 0, "conduction_spin_splitting_coefficient_α_eV_Å": 0}, "measured": ["Measured on Ta2O5 (phase not stated): band gap 3.9 eV.", "Measured on Ta2O5 (Amm2): band gap 4.0 eV (powder, diffuse reflectance)."], "structure": {"cell": {"a": 5.604, "b": 12.122, "c": 3.564}, "sites": [["Ta", "4g", 0.1473, 0.1424, 0], ["O", "2a", 0, 0, 0], ["O", "4g", 0.1173, 0.7718, 0], ["O", "4h", 0.2363, 0.6179, 0.5]], "relaxed_in": "r²SCAN", "starting_structure": "a calculated one from the Alexandria database"}, "ground_state": {"method": "r²SCAN", "program": "dft", "energy_above_hull_meV_per_atom": 114, "magnetic_order": "none"}, "notes_on_the_results": {"notes": ["Without the coupling, neither edge is a threefold level that lies clear of the other bands, so no split-off energy is given.", "The remaining notes are on the crystal's structure and ground state.", "The crystal lies 114 meV per atom above another structure of this formula, one built by analogy with a form of Nb₂O₅, in space group C2/c.", "Another structure of this formula, one from the Materials Project in space group C2/m, lies 101 meV per atom below the crystal."]}, "run_times": {"this_property": ["r²SCAN+SOC single point with band energies (14 atoms, 48 k-points, with a search for the band edges over many further k-points): 10 s on 16 vCPUs (AMD EPYC)."]}}